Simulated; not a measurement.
{"property": "XPS core-level shifts at a defect", "host": "wurtzite ZnO", "formula": "ZnO", "space_group": "P6_3mc", "defect": "Li on a site of Zn next to Mg on a site of Zn", "symbol": "Li_Zn–Mg_Zn(-1)", "charge": -1, "series": ["Core-level shifts of Li in wurtzite ZnO", "Core-level shifts of Mg in wurtzite ZnO", "Core-level shifts of the host's atoms around a guest on a site of Zn next to Mg on a site of Zn in wurtzite ZnO"], "method": "Every value is calculated by DFT, and not measured, in the plane-wave PAW program VASP 6.6.1. The cell has 140 sites, on a lattice from r²SCAN in our DFT code, with one mean-value k-point, a cutoff of 410 eV, a finer grid for the density than usual and the PAW files Li_GW, Mg_GW, O and Zn. The start is the lowest state of this charge in an earlier search of many sites, shapes and spins, in r²SCAN and HSE06. Its relaxation is in the meta-GGA r²SCAN, as a closed shell. That state's bonds, charges and core levels are used to choose at most three atoms, within 5.5 Å of the defect. On that structure, r²SCAN, the screened hybrid HSE06 and the GGA PBEsol give each one's binding energy as the difference of two total energies (ΔSCF), without and with a whole core hole. Its electron leaves the cell, the valence electrons relax, and the atoms and the other core electrons are held. The hole has no spin, and there is no spin–orbit coupling. Such an energy holds a constant of the PAW file, so only its shift is given, from a reference in the same supercell. Our own code aligns each cell with the perfect one by its far atoms' core levels, and takes out the potential of a charged defect's images, as Kumagai and Oba's point charges (Phys. Rev. B 89, 195205) in the crystal's calculated static permittivity. Bader charges are from critic2, with the smooth valence density summed in the whole density's basins, so they can differ from all-electron ones. The warm-ups start from neutral atoms' density, which in a charged cell draws a harmless warning from VASP's mixer (BRMIX).", "definitions": "A positive shift is to a higher binding energy. It's that between two peaks of one sample, with one Fermi level, in the limit of few defects. A defect that moves the Fermi level also moves all the peaks together, which isn't counted. A charged defect's own potential is counted, with no screening by free carriers or by a nearby defect of the other sign. The initial-state part is from the Kohn–Sham core level in the ground state, and the screening part is the rest, which is negative where the electrons screen the hole better than at the reference. The final state is the one that an SCF with a closed shell reached, and there are no satellites, widths or intensities. Few atoms lie beside a dilute defect, so a shift doesn't show that its peak could be seen. A small v is a vacancy.", "lab_check": "This method missed its lab check, whose mark was a mean miss of 25%. On 36 shifts of a host's atom with one or two known bonds changed, r²SCAN's mean miss was 0.63 eV, or 56% of the measured shifts' mean size (59% in HSE06 and 52% in PBEsol). Of the 34 that were measured at 0.3 eV or more, it gave 33 the right sign and 1 almost no shift, but it gave the smaller shift of Si–H in silicon the wrong sign. All are lines of O, C, Si, Ge or As, so no metal's line was checked, and none was measured at a lone defect in a bulk crystal. They are of the same bond at a surface, at an interface or in a film, where its strain, screening and charge differ. Our shift was too large in 13 of the 14 where our defect was charged (mostly O–H), and too small in 15 of the 22 where it was neutral. On 6 shifts between two forms of a guest, mostly in heavily doped or implanted samples, r²SCAN's mean miss was 2.55 eV (89%), with every sign right. Most of that miss is from two shifts in SiO₂ between forms of opposite charge, which it made about 2.5 times too large.", "known_error": "In our tests in r²SCAN, a cell about twice as large moved 35 shifts at 16 charged defects by a mean 0.02 eV (1.5% of their mean size) and at most 0.08, and 12 shifts at 6 neutral ones by a mean 0.04 eV (6%) and at most 0.15, at a deep defect in silicon. A cutoff of 600 eV with harder PAW files for the light elements moved 20 shifts by a mean 0.01 eV (0.7%). Like atoms' core levels in the perfect cells differ by up to 0.04 eV, and mostly by under 0.01, so a shift of under 0.1 eV means little. Searching 61 defects again, with three times the random moves, found a lower state at 7 of their 183 stable charges (4%).", "notes": ["In our test on one pair of gas molecules, the frozen core of this PAW file for Mg made the Mg 2p shift 13% larger than all-electron ΔSCF's in PySCF."], "lines": [{"line": "Li 1s", "atom": "Li1", "which": "the defect's own Li", "neighbours_in_r²SCAN": "4 O at 1.97 to 1.98 Å", "Bader_charge_in_r²SCAN_e": 0.86, "against": "the line of Li_Zn(-1) in the same crystal", "shift_eV": {"r²SCAN": 0.01, "HSE06": 0.01, "PBEsol": 0.01}, "agreement_between_methods": "The three methods agree that it's within 0.1 eV of zero. They span 0.00 eV.", "parts_in_r²SCAN_eV": {"initial_state": 0.0, "screening": 0.01}, "alignment_and_images_included_in_r²SCAN_eV": 0.02, "reference_sites_in_r²SCAN": [{"neighbours": "4 O at 1.97 to 1.98 Å", "Bader_charge_e": 0.86}]}, {"line": "Mg 2p", "atom": "Mg2", "which": "the defect's own Mg", "neighbours_in_r²SCAN": "4 O at 1.92 to 1.98 Å", "Bader_charge_in_r²SCAN_e": 1.66, "against": "the line of Mg_Zn(0) in the same crystal", "shift_eV": {"r²SCAN": -0.52, "HSE06": -0.54, "PBEsol": -0.5}, "agreement_between_methods": "The three methods agree on the sign. They span 0.04 eV, or 8% of their mean size.", "parts_in_r²SCAN_eV": {"initial_state": -0.53, "screening": 0.01}, "alignment_and_images_included_in_r²SCAN_eV": -0.41, "reference_sites_in_r²SCAN": [{"neighbours": "4 O at 1.95 to 1.96 Å", "Bader_charge_e": 1.66}]}, {"line": "O 1s", "atom": "O3", "which": "the O whose bonds the defect changes most, or one of several such, which is on or near a site of its own, 1.9 Å from the nearest part of the defect", "neighbours_in_r²SCAN": "1 Mg at 1.92 Å, 2 Zn at 1.92 Å and 1 Li at 1.98 Å", "Bader_charge_in_r²SCAN_e": -1.39, "against": "the line of O in the perfect crystal", "shift_eV": {"r²SCAN": -1.12, "HSE06": -1.16, "PBEsol": -1.12}, "agreement_between_methods": "The three methods agree on the sign. They span 0.04 eV, or 4% of their mean size.", "parts_in_r²SCAN_eV": {"initial_state": -1.44, "screening": 0.32}, "alignment_and_images_included_in_r²SCAN_eV": -0.4, "reference_sites_in_r²SCAN": [{"neighbours": "4 Zn at 1.97 to 1.98 Å", "Bader_charge_e": -1.27}]}], "structure_in_r²SCAN": {"shape": "One Li lies on a 4-fold site of Zn, with 4 O at 1.97 to 1.98 Å. One Mg lies on a 4-fold site of Zn, with 4 O at 1.92 to 1.98 Å. Those two atoms are 3.15 Å apart.", "largest_force_eV_per_Å": 0.03, "triplet_above_the_closed_shell_at_this_structure_and_k_point_eV": 2.1, "nearest_and_most_shifted_atoms": {"columns": "atom, x, y and z (Å from the defect's middle), Bader charge (e), and initial-state shift (eV; Li 1s, Mg 2p, O 1s and Zn 2p) from its own site in the perfect crystal, or for one of the defect's own atoms from its reference", "rows": ["Li1 0.000 -0.930 -1.272 +0.86 +0.00", "Mg2 0.000 0.930 1.272 +1.66 -0.53", "O3 0.000 -0.908 0.710 -1.39 -1.44", "O4 1.617 1.884 0.701 -1.36 -0.65", "O5 -1.618 1.883 0.701 -1.36 -0.66", "O6 1.619 -1.857 -1.910 -1.29 -1.07", "O7 -1.619 -1.857 -1.910 -1.29 -1.07", "O8 0.000 0.950 -1.890 -1.30 -1.06", "O9 0.000 0.956 3.257 -1.35 -0.59", "Zn10 -1.584 -1.840 1.272 +1.26 -0.53", "Zn11 1.583 -1.840 1.273 +1.26 -0.53", "Zn12 -0.001 0.922 -3.828 +1.26 -0.47", "Zn13 -1.599 1.851 -1.289 +1.26 -0.49", "Zn14 1.599 1.851 -1.289 +1.26 -0.49", "Zn15 1.595 -1.842 -3.843 +1.27 -0.48", "Zn16 -1.598 -1.842 -3.843 +1.27 -0.48"]}, "references": {"Li_Zn(-1)": "One Li lies on a 4-fold site of Zn, with 4 O at 1.97 to 1.98 Å.", "Mg_Zn(0)": "One Mg lies on a 4-fold site of Zn, with 4 O at 1.95 to 1.96 Å."}, "primitive_cell_Å": ["3.2354 0.0000 0.0000", "-1.6177 2.8020 0.0000", "0.0000 0.0000 5.2115"], "supercell_matrix": [[2, 4, -1], [1, -3, -1], [-4, -3, -1]], "nearest_image_Å": 12.4}, "run_times": ["r²SCAN relaxation in VASP, with core levels and a triplet's single point, 3 runs (140 atoms): 430 to 739 s each on 16 vCPUs (AMD EPYC, Intel Xeon).", "r²SCAN relaxation of the perfect cell in VASP, with core levels (140 atoms): 606 s on 16 vCPUs (AMD EPYC).", "r²SCAN single point in VASP, and its Bader charges in critic2, 4 runs (140 atoms): 383 to 525 s each on 16 vCPUs (AMD EPYC, Intel Xeon).", "r²SCAN single points without a core hole and with each, in VASP, from a semilocal warm-up, 4 runs (140 atoms): 457 to 1,777 s each on 16 vCPUs (AMD EPYC, Intel Xeon).", "HSE06 single point without a core hole, in VASP, from a semilocal warm-up, 4 runs (140 atoms): 999 to 1,458 s each on 16 vCPUs (AMD EPYC, Intel Xeon).", "HSE06 single point with a core hole, in VASP, from a semilocal warm-up, 6 runs (140 atoms): 1,531 to 2,757 s each on 16 vCPUs (AMD EPYC).", "PBEsol single points without a core hole and with each, in VASP, from a semilocal warm-up, 4 runs (140 atoms): 322 to 512 s each on 16 vCPUs (AMD EPYC).", "PBEsol single point without a core hole, in VASP, from a semilocal warm-up (140 atoms): 241 s on 16 vCPUs (AMD EPYC)."]}